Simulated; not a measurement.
{"step": "Ru(CH2CHCHCH2)(CO)3* → Ru(CH2CHCHCH)(CO)3* + H*", "covered_by": "NH*, 12 in the cell, or 7.5 a nm²", "face": "Ru(0001)", "about": "Part of a network of reactions for the thermal atomic layer deposition of Ru on itself. The slab was cut from the crystal at rev-vdW-DF2's lattice (a = 2.711, c = 4.276 Å), and is 6.4 Å thick, with its lowest 50% of atoms held. In rev-vdW-DF2's tests of this slab with Cl, CO and an adatom, a finer k-mesh than the energies' moved an energy of adsorption by up to 0.01 eV (0.5%), a wider cell (where the site was the same) by 0.01 eV (0.6%), and more held layers by 0.07 eV (3.3%), where the percentages are of those energies' mean size.", "method": "Plane-wave PAW DFT in our DFT code. rev-vdW-DF2 made the structures and vibrations, from starts that learned potentials proposed, and r²SCAN+rVV10, optB88-vdW and RPBE are single points on those structures. optB88-vdW is close kin to rev-vdW-DF2, so their agreement shows little. RPBE has no dispersion, so it binds large fragments too weakly, to the slab and to each other. A star marks what is adsorbed. Energies are electronic, with no zero-point energy unless they say so. PET-MAD ran with D3 dispersion. The slab is Ru100, with its lowest 50 atoms held, in a cell of 1.59 nm² by 25 Å, with a dipole correction. Its k-mesh is 2×2 shifted for structures and 3×3 shifted for energies, which are extrapolated from a Gaussian smearing of 0.2 eV. Each energy had a search for lower electronic states. rev-vdW-DF2's also tested for a magnet, and the other methods have spin only where it found one. In a bond or a structure the slab's atoms are marked (s) and the layer's (l), and z is from the slab's highest atom under the layer alone. Atoms count as bonded within 1.22 times the sum of their covalent radii plus 0.1 Å, and hollows of different stacking aren't told apart. Wavenumbers are with the slab held still, so by the reduced mass the stretch of a bond to one of its atoms is too low, by up to about half where that atom is much the lighter. The layer is held still too, so the stretch of a heavy atom's bond to one of its light atoms can be several times too low. The layer's copies are spectators, and whatever the equation names is added to them. Every structure has that same count, which stay whole on the slab but are arranged anew, and its energy is taken against the layer alone, as its own search arranged it, which needn't be the lowest way. What is added can squeeze the spectators into the rest of a small cell, which can cost more than on a wide face at this coverage. Only a metal atom that is added, bare or in a complex, may bond to spectators, and not if one of its ligands is their like. Any other bond to one counts as another species, and so as another step. Whether such a layer would form, or last at a process's temperature, isn't tested here. Each reactant and product is at its lowest found, in a cell of its own with the whole layer. But Ru(CH2CHCHCH2)(CO)3* was sought by landing the free molecule, so a lower form may lie behind a barrier. A path may pass through such a form, and the values still count from the given one.", "the_layer_alone_in_rev-vdW-DF2": {"copies_by_their_bonds": {"N to 3 Ru": 12}}, "search": "The learned potential PET-MAD began 18 scans and 40 guesses with the bonds half made, tried tops in 64 further arrangements of the spectators, and refined the lowest. DFT tried 2 of its lowest paths, and a lower one may exist. Moves between sites, of the spectators too, are taken to be faster than the step.", "known_errors": ["Against 15 barriers of small molecules on Ru, Rh, Ir and NiAl, derived from measurements (three are those of functionals that match molecular beams, one of them RPBE), the mean absolute error was 0.41 eV (46% of the mean size) in rev-vdW-DF2, 0.50 (55%) in r²SCAN+rVV10, 0.35 (39%) in optB88-vdW and 0.16 (18%) in RPBE. On average rev-vdW-DF2 put the 7 from the gas 0.56 eV (77%) too low, the 5 splittings on the surface 0.29 eV (31%) too low and the 3 recombinations 0.28 eV (22%) too high. In rev-vdW-DF2, 29 differences between them of over 0.2 eV (0.87 on average) were 58% off, and 86% had the right sign. So rev-vdW-DF2 missed our pass mark (0.2 eV and 25%, with differences under 50% off and 85% right in sign). RPBE met it. Trends between faces are barely tested. No measured case had a halogen, a precursor or a large ligand, or was on Mo or a silicide.", "In all 26 whole reactions that were checked against tabulated enthalpies (of metal halides, carbonyls and RuO₄), all four methods put the way from the gaseous precursor to the film too far uphill, by a mean 1.6 to 1.9 eV a molecule (47% to 57% of the mean size). Their spread doesn't show this error, and how it's shared among the steps is unknown.", "That check is of clean faces. Among spectators only two values were checked, water's binding among O on Ru and CO's barrier to burning among O on Rh (with 0.44 of a layer, against the measured 0.5), and the mean absolute error was 0.18 eV (20% of the mean size) in rev-vdW-DF2, 0.33 (37%) in r²SCAN+rVV10, 0.18 (21%) in optB88-vdW and 0.27 (30%) in RPBE. These are too few for a pass.", "A lower arrangement may exist. A fragment that is no step's reactant has seldom had such a start.", "Of 161 random states and tops on covered faces, a search twice as long from another seed found one lower by over 0.1 eV for 29 (18%), by 1.12 eV at most, and only a higher one for 25. It found one for 1 of the 2 that had none.", "In 14 random cases with no spin in the narrower cells, VASP's r²SCAN+rVV10 gave the saddles' heights over their two ends within 0.008 eV of this program's on average (1.0% of their mean size), and 0.04 eV at worst."], "outcome": "The top is a saddle that was converged on DFT's forces, with a negative curvature along its mode. DFT relaxations from its two sides gave the structures before and after it. Those could stop at 0.05 eV/Å, so either may be a shelf and no true minimum.", "top_above_the_reactants_eV": {"covered": {"rev-vdW-DF2": 0.43, "r²SCAN+rVV10": 0.36, "optB88-vdW": 0.59, "RPBE": 0.81, "range": "0.45 eV, 82% of their mean size (0.23 eV without RPBE)"}, "clean": {"rev-vdW-DF2": 0.29, "r²SCAN+rVV10": 0.3, "optB88-vdW": 0.34, "RPBE": 0.33}}, "top_above_the_free_molecule_eV": {"covered": {"rev-vdW-DF2": -2.39, "r²SCAN+rVV10": -3.02, "optB88-vdW": -2.09, "RPBE": 0.97, "range": "3.99 eV, 188% of their mean size (0.93 eV without RPBE)", "signs": "differ, but only by RPBE's"}, "clean": {"rev-vdW-DF2": -3.93, "r²SCAN+rVV10": -4.58, "optB88-vdW": -3.66, "RPBE": -1.28}}, "rise_of_the_top_from_the_clean_face_eV": {"rev-vdW-DF2": 1.55, "r²SCAN+rVV10": 1.56, "optB88-vdW": 1.57, "RPBE": 2.25, "range": "0.70 eV, 40% of their mean size (0.02 eV without RPBE)", "signs": "agree"}, "entrance": "PET-MAD pressed the molecule through the layer onto the slab and lifted it off in several ways, and DFT relaxed only the highest point of the lowest one or two, with the height of its centre held and springs that keep its bonds from stretching far, which can raise it. A point whose layer then moved by over 0.8 Å is passed over, so the easiest way in may be lower. It lay 4.8 Å from the slab, and at -0.16 eV against the free molecule in rev-vdW-DF2. So no clear barrier over the gas was seen, but the potential may hide one further in.", "rates": {"about": "By transition-state theory, at kT/h over the highest in free energy of the top and the two sides, with no tunnelling, diffusion or count of equivalent paths. Where two fragments meet, a constant is per site, and is to be multiplied by both coverages. The adsorbate's atoms vibrate harmonically on a rigid slab, with imaginary modes and those under 50 cm⁻¹ raised to that, which understates the entropy of what is loosely bound. They leave out the layer's own vibrations and the entropy of its arrangements. The products apart have no energy here, so no rise to them is counted.", "°C": [200, 300, 400], "forward": {"rev-vdW-DF2_zero_point_change_to_the_top_eV": -0.17, "rev-vdW-DF2_prefactor_over_the_top_at_300_°C_per_s": "3.0e+12", "log10_rate_constant_per_s": {"rev-vdW-DF2": [9.6, 10.2, 10.5], "r²SCAN+rVV10": [10.4, 10.8, 11.1], "optB88-vdW": [7.9, 8.8, 9.4], "RPBE": [5.6, 6.8, 7.7], "range": [4.8, 4.0, 3.4], "range_without_RPBE": [2.5, 2.0, 1.7]}}, "from_the_gas": {"about": "Of an ideal gas that is trapped at every collision, and then either leaves or takes this step, on 15 sites a nm². It assumes a free way to where the path begins, which may be a ready hole in the layer, so the real chance may be orders of magnitude lower.", "collisions_per_site_and_s_at_10_Pa": [5200.0, 4700.0, 4400.0], "log10_chance_per_collision_if_the_way_in_is_free": {"rev-vdW-DF2": [0.0, 0.0, 0.0], "r²SCAN+rVV10": [0.0, 0.0, 0.0], "optB88-vdW": [0.0, 0.0, 0.0], "RPBE": [-16.4, -14.9, -13.7], "range": [16.4, 14.9, 13.7], "range_without_RPBE": [0.0, 0.0, 0.0]}}}, "in_rev-vdW-DF2": {"apart": {"Ru(CH2CHCHCH2)(CO)3*": "Ru to 3 Ru; C to 1 Ru (×3); C to 3 Ru"}, "along_the_path": {"before": {"eV_against_the_top_on_the_structures_mesh": -0.36, "parting_C9–H10_Å": 1.15, "bonded": "Ru to 3 Ru; C to 1 Ru (×3); C to 2 Ru; H to 1 Ru; C to 3 Ru"}, "top": {"eV_against_the_top_on_the_structures_mesh": 0.0, "parting_C9–H10_Å": 1.63, "bonded": "Ru to 3 Ru; C to 1 Ru (×3); C to 3 Ru (×2); H to 1 Ru"}, "after": {"eV_against_the_top_on_the_structures_mesh": -0.43, "parting_C9–H10_Å": 2.59, "bonded": "Ru to 3 Ru; C to 1 Ru (×3); C to 3 Ru (×2); H to 3 Ru"}}, "at_the_top": {"bonds_to_the_slab_Å": {"Ru1–Ru(s)": [2.56, 2.68, 2.78], "C7–Ru(s)": [2.21], "C9–Ru(s)": [2.12, 2.16, 2.5], "H10–Ru(s)": [1.65], "C12–Ru(s)": [2.13], "C14–Ru(s)": [1.98], "C16–Ru(s)": [2.01, 2.09, 2.12]}, "own_bonds_Å": {"Ru1–C2": 2.2, "Ru1–C5": 2.5, "C2–C5": 1.41, "C5–C7": 1.44, "C7–C9": 1.49, "Ru1–C12": 1.93, "C12–O13": 1.2, "Ru1–C14": 2.06, "C14–O15": 1.2, "Ru1–O17": 2.19, "C16–O17": 1.26}, "bader_charge_e": -1.49, "bader_charges_e": {"Ru1": 0.64, "C2": -0.15, "C5": -0.06, "C7": -0.12, "C9": -0.25, "C12": 0.69, "O13": -1.15, "C14": 0.7, "O15": -1.13, "C16": 0.39, "O17": -1.11}, "work_function_eV": {"the_layer_alone": 3.21, "with_it": 3.69}, "wavenumbers_cm-1": "717i 67 93 115 126 170 176 181 214 224 236 246 257 305 327 331 371 375 388 404 438 442 450 493 500 502 520 551 605 744 812 875 907 918 941 1068 1124 1171 1205 1263 1361 1395 1465 1689 1717 1885 2841 2949 3012 3062 3101", "to_the_nearest_spectators_Å": ["O15–H(l) 2.33", "O13–H(l) 2.36", "C9–N(l) 2.71"], "structure_Å": "Ru1 0.00 0.00 2.07; C2 -1.26 0.72 3.73; H3 -1.33 -0.16 4.37; H4 -0.77 1.60 4.16; C5 -2.24 0.89 2.74; H6 -2.92 0.06 2.54; C7 -2.45 2.11 2.00; H8 -1.74 2.90 2.29; C9 -3.78 2.65 1.61; H10 -3.42 4.24 1.53; H11 -4.47 2.85 2.45; C12 0.77 1.78 2.04; O13 1.21 2.57 2.82; C14 1.89 -0.81 1.97; O15 2.52 -1.06 2.95; C16 -0.85 -2.27 1.28; O17 -0.82 -1.99 2.51; Ru(s) 0.38 1.59 -0.05; Ru(s) 1.71 -0.74 0.00; Ru(s) -1.00 -0.72 -0.17; Ru(s) -2.32 1.63 -0.15; Ru(s) -4.99 1.65 0.12; Ru(s) -3.66 3.94 -0.08; Ru(s) -2.33 -3.09 0.04; Ru(s) 0.36 -3.06 -0.11; H(l) 4.33 -2.30 2.17; H(l) 0.32 4.65 2.16; N(l) -6.46 2.49 1.20"}}, "notes": ["Ru(CH2CHCHCH2)(CO)3* is bound differently on the clean face (Ru to 3 Ru; C to 1 Ru (×3); C to 3 Ru (×2); H to 1 Ru), so the two faces' values are of unlike states.", "In RPBE the reactant lies above the free molecule at this structure, so barriers and rates from that state mean little there."], "notes_on_the_results": {"doubts": ["Ru(CH2CHCHCH2)(CO)3* has a ligand that touches its Ru only by another atom than the usual C, which is 2.66 Å away.", "Ru(CH2CHCHCH2)(CO)3* on the clean face has a ligand that touches its Ru only by another atom than the usual C, which is 2.66 Å away."]}, "run_times": ["a search for a fragment's layers with the learned potential PET-MAD (162 atoms): 2,599 s on 16 vCPUs (AMD EPYC).", "anneals by molecular dynamics, and relaxations with a learned potential, and not DFT (124 atoms): 93 s on one shared H100.", "relaxations with a learned potential, and not DFT (124 atoms): 1 s on one shared H100.", "rev-vdW-DF2 relaxation of a slab in our DFT code, 4 runs (124 atoms): 105 to 121 s each on 16 vCPUs (AMD EPYC).", "rev-vdW-DF2 single point on a slab in our DFT code, with a search for lower electronic states, 4 runs (124 to 141 atoms): 83 to 2,075 s each on 16 vCPUs (AMD EPYC, Intel Xeon).", "a search for a fragment's poses with the learned potential PET-MAD (117 atoms): 2,322 s on 16 vCPUs (AMD EPYC).", "a search for a step's saddles with the learned potential PET-MAD, 2 runs (117 to 141 atoms): 1,687 to 1,916 s each on 16 vCPUs (AMD EPYC, Intel Xeon).", "a search for a fragment's poses among spectators with the learned potential PET-MAD (141 atoms): 1,365 s on 16 vCPUs (AMD EPYC).", "rev-vdW-DF2 search for a saddle and its ends in our DFT code, with the learned potential PET-MAD choosing the steps (141 atoms): 1,929 s on 16 vCPUs (AMD EPYC).", "r²SCAN+rVV10 single point on a slab in our DFT code, with a search for lower electronic states, 2 runs (124 to 141 atoms): 383 to 439 s each on 16 vCPUs (AMD EPYC).", "optB88-vdW single point on a slab in our DFT code, with a search for lower electronic states, 2 runs (124 to 141 atoms): 135 to 150 s each on 16 vCPUs (AMD EPYC).", "RPBE single point on a slab in our DFT code, with a search for lower electronic states, 2 runs (124 to 141 atoms): 96 to 127 s each on 16 vCPUs (AMD EPYC).", "rev-vdW-DF2 force constants of an adsorbate by finite differences in our DFT code, 3 runs (141 atoms): 1,653 to 2,679 s each on 16 vCPUs (AMD EPYC, Intel Xeon)."]}